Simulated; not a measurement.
{"formula": "Ti2VFe5B2", "space_group": "P4/mbm", "property": "relaxed structure and formation energy", "method": {"name": "r²SCAN", "program": "dft", "known_error": "On magnetic metals in our tests, it missed measured formation enthalpies by 0.08 eV per atom and volumes by 2% on average. Its competing phases and elements may have used any of our builds. Put on one zero, their energies agreed within 0.13 meV per atom in nine of ten, but about one magnetic run in fifty ended in another state."}, "notes": ["A learned potential took the relaxation's first steps, and DFT finished it. No distortion of lower symmetry was looked for, except any that an order of spins or orbitals brings, so the crystal may be unstable against one.", "The hull is built from a list of measured and predicted phases of these elements, in the same method. Most of those were relaxed by a learned potential and then loosely by DFT, which in a few left the potential's cell as it was.", "In our tests the cohesive energies of 22 transition metals missed by 0.4 eV per atom on average, and a compound carries its elements' errors in proportion.", "The states at the Fermi level are averaged over about 0.1 eV.", "A label such as Fe1 counts that element's sites, in the structure's order.", "Our list of phases has no other structure of this formula, so none was compared.", "r²SCAN puts the magnetic metals Cr, Fe and Co too low in energy beside many of their compounds, so one that has been made can seem unstable, most of all where that element is among its competing phases. In our tests, the formation energies of CoSb, Co₂P, Zr₂Co, HfCo₂, FeGe, FeSi and Cr₃Si lay about 0.1 to 0.2 eV per atom above measured ones, but those of Pt's alloys with Cr or Fe (CrPt₃, FePt, FePt₃ and Fe₃Pt) lay about as far below."], "caution": "Some of these results are doubtful; see the notes after them.", "values": {"formation_energy_eV_per_atom": -0.307, "energy_above_hull_meV_per_atom": 147, "cohesive_energy_eV_per_atom": 5.28, "band_gap_eV": 0.0, "states_at_fermi_level_per_eV_per_atom": 0.4, "unenhanced_sommerfeld_coefficient_mJ_per_K2_per_mol_of_atoms": 0.95, "density_g_per_cm3": 7.18, "volume_Å3_per_atom": 10.35, "magnetic_order": "ferrimagnetic", "kind_of_order_is_decided_in_this_method": false, "net_moment_μB_per_formula_unit": 0.5, "dimensions_of_bonding": 3, "is_polar": false, "nearest_neighbours_Å": {"Fe–B": 2.04, "V–Fe": 2.39, "Ti–B": 2.45}, "neighbours": {"Ti": "3 B (1 at 2.45 and 2 at 2.57 Å), 10 Fe (2 at 2.54, 4 at 2.63 and 4 at 2.69 Å), 2 Ti at 2.84 Å and 2 V at 3.15 Å", "V": "8 Fe at 2.39 Å, 2 V at 2.84 Å and 4 Ti at 3.15 Å", "Fe1": "4 B at 2.05 Å, 6 Fe (4 at 2.51 and 2 at 2.84 Å) and 4 Ti at 2.54 Å", "Fe2": "2 B at 2.04 Å (88° apart), 2 V at 2.39 Å, 6 Fe at 2.51 to 2.84 Å and 4 Ti (2 at 2.63 and 2 at 2.69 Å)", "B": "6 Fe (4 at 2.04 and 2 at 2.05 Å) and 3 Ti (1 at 2.45 and 2 at 2.57 Å)"}, "lowest_mixture_of_other_formulas": [{"formula": "TiFe2", "space_group": "Fd-3m", "share_of_atoms": 0.4, "formation_energy_eV_per_atom": -0.218, "structure_is_by_analogy": true}, {"formula": "VFe7", "space_group": "I4/mmm", "share_of_atoms": 0.267, "formation_energy_eV_per_atom": -0.08, "structure_is_from": "our own calculations"}, {"formula": "TiB2", "space_group": "P6/mmm", "share_of_atoms": 0.2, "formation_energy_eV_per_atom": -1.115, "structure_is_from": "the Materials Project"}, {"formula": "VB", "space_group": "Cmcm", "share_of_atoms": 0.133, "formation_energy_eV_per_atom": -0.917, "structure_is_from": "the Materials Project"}], "energy_above_that_mixture_meV_per_atom": 147}, "structure": {"cell": {"a": 8.538, "c": 2.839}, "sites": [["Ti", "4g", 0.1746, 0.6746, 0], ["V", "2a", 0, 0, 0], ["Fe", "2c", 0, 0.5, 0.5], ["Fe", "8j", 0.0691, 0.2148, 0.5], ["B", "4g", 0.3777, 0.8777, 0]], "relaxed_in": "r²SCAN", "before_relaxation": {"source": "a calculated one from the Alexandria database", "space_group": "P4/mbm", "cell": {"a": 8.588, "c": 2.859}, "sites": [["Ti", "4g", 0.1747, 0.6747, 0], ["V", "2a", 0, 0, 0], ["Fe", "2c", 0, 0.5, 0.5], ["Fe", "8j", 0.0688, 0.2152, 0.5], ["B", "4g", 0.3776, 0.8776, 0]]}}, "notes_on_the_results": {"notes": ["The formation energy is relative to ω-Ti (lower in r²SCAN than its usual form), bcc V, ferromagnetic bcc Fe and α-rhombohedral B.", "The TiFe₂ in the mixture lies 7 meV per atom below a measured form, which is in space group P6_3/mmc (COD 1539904).", "The relaxed crystal is itself among the listed phases, one from Alexandria.", "The magnetic order is undecided, since the lowest states are too close to rank with confidence. DFT often gives a metal weak moments that the real one lacks, so this one's may not be real."]}, "run_times": {"relaxation_and_ground_state": ["The learned potential PET-OMat, first guess at the structure, which DFT may not use (20 atoms): 8 s on 4 vCPUs (Intel Xeon).", "r²SCAN single point, 10 runs (20 atoms): from 24 s (144 k-points, light settings) to 63 s (144 k-points, spin-polarised, light settings) on 4 vCPUs (Intel Xeon), summing to 8.9 min.", "r²SCAN single point, 14 runs (spin-polarised): from 10 s (20 atoms, 144 k-points, light settings) to 1.9 min (40 atoms, 72 k-points, light settings) on 16 vCPUs, summing to 12 min.", "r²SCAN relaxation, 4 runs (spin-polarised): from 40 s (20 atoms, 162 k-points, 5 steps) to 6.5 min (40 atoms, 90 k-points, 9 steps) on 16 vCPUs (Intel Xeon), summing to 14 min.", "r²SCAN single point (20 atoms, 144 k-points, spin-polarised, light settings): 2.6 min on 4 vCPUs (Intel Xeon).", "r²SCAN single point with band energies (20 atoms, 384 k-points, bands at 133 k-points, spin-polarised): 85 s on 16 vCPUs (Intel Xeon).", "Together these used 8.0 vCPU-hours."]}}